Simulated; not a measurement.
{"formula": "V6MoAl", "space_group": "Amm2", "property": "orbital make-up of the electronic states", "method": {"name": "r²SCAN, with Löwdin's projections of the states", "program": "our DFT code", "known_error": "In our tests on 61 crystals, our DFT code and VASP agreed within 0.05 eV on a centre and 1 point on a share nine times in ten, but another choice of orbitals often changes a share by 10 to 60% of itself, and typically moves a centre by 0.1 eV, or by 0.3 for an early metal's d and 0.7 for a metal's p."}, "notes": ["Our DFT code projects the states on free atoms' orbitals, made orthogonal by Löwdin's method, and our own script averages over energy, so counts and shares are approximate.", "A shell's centre is the mean energy of the middle 80% of its filled states, over all its element's atoms, and its marks are the means around their 10% and 90% points. Its count includes its share of the bonds, so a formally empty shell has one too.", "Energies are from the Fermi level, and states are counted down to −17 eV. A shell may have gaps between its marks, so its centre is a mean and needn't be a level. Weight in a distant band can pull a mark far out, and the centre too.", "Densities of states are of both spins, and are converged to about 5%, except beside narrow peaks and in dips. Those at the Fermi level are averaged over about 0.1 eV, so beside a steep edge they take in its tail.", "The rest of the states lies in shells that aren't named, such as most elements' outer s, or in no orbital, as between the atoms. Most metals' empty p shells aren't projected on, so their neighbours' counts and shares take in part of that weight."], "values": {"filled_shells": {"V 3d": {"electrons_per_atom": 4.0, "centre_eV": -1.4, "lower_mark_eV": -3.2, "upper_mark_eV": -0.3}, "Mo 4d": {"electrons_per_atom": 5.5, "centre_eV": -2.24, "lower_mark_eV": -3.7, "upper_mark_eV": -0.9}, "Al 3p": {"electrons_per_atom": 2.6, "centre_eV": -2.75, "lower_mark_eV": -4.7, "upper_mark_eV": -0.7}}, "states_at_the_fermi_level_per_eV_per_atom": 1.16, "mean_states_per_eV_per_atom_in_ranges_from_the_fermi_level": {"−1.5 to 0 eV": 1.44, "−0.3 to 0 eV": 1.34, "0 to 0.3 eV": 0.89, "0 to 1.5 eV": 0.79}, "shares_at_the_fermi_level_percent": {"V 3d": 79, "Mo 4d": 5, "Al 3p": 3, "the rest": 12}, "states_at_the_fermi_level_per_eV_per_atom_of_its_element": {"V 3d": 1.22, "Mo 4d": 0.51, "Al 3p": 0.31}}, "structure": {"cell": {"a": 4.213, "b": 6.076, "c": 8.563}, "sites": [["V", "2a", 0, 0, 0], ["V", "2b", 0.5, 0, 0.2548], ["V", "4d", 0, 0.2279, 0.2573], ["V", "4e", 0.5, 0.2494, 0.0078], ["Mo", "2a", 0, 0, 0.517], ["Al", "2b", 0.5, 0, 0.7596]], "relaxed_in": "r²SCAN", "starting_structure": "a calculated one from the Open Quantum Materials Database"}, "ground_state": {"method": "r²SCAN", "program": "our DFT code", "energy_above_hull_meV_per_atom": 49, "magnetic_order": "none"}, "notes_on_the_results": {"notes": ["Within 1.5 eV of the Fermi level the density of states, per eV and atom and averaged over about 0.1 eV, is highest (1.75) at −0.70 eV. It stays above half of that from −1.93 to +0.18 eV, which reaches beyond those 1.5 eV. Within 1.5 eV of the Fermi level it is lowest (0.48) at +0.45 eV."]}, "run_times": {"this_property": ["Our DFT code, r²SCAN single point with density of states (8 atoms, 441 k-points, 2,704-point k-mesh for the density of states): 33 s on 16 vCPUs (AMD EPYC)."]}}